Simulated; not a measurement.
{"formula": "ZnTiO3", "space_group": "R3c", "property": "electronic permittivity and Born charges", "method": {"name": "HSE06 perturbation theory, with the ions held, on the structure from r²SCAN", "program": "dft", "known_error": "In our tests of HSE06 on 19 crystals without moments, the electronic permittivity was typically 2% from the measured one, and at worst 35% too low."}, "notes": ["The indices and the reflectance, at normal incidence, hold well below the gap and above the vibrations, and the polarisability is by Clausius and Mossotti's relation. A single permittivity is a mean over directions, and the single index and the reflectance follow from the mean electronic permittivity. The principal indices are listed lowest first, and the birefringence is their spread.", "Tensors have x along a and y in the plane of a and b, and a Born tensor is that of the atom at its site's listed position, with a row for each direction of the field.", "The structure's stability wasn't tested in HSE06.", "The remaining notes are on the crystal's structure and ground state.", "A real form can lie above another if it is made at high pressure or temperature. DFT can also misrank two forms, as r²SCAN puts rutile above anatase, and hcp Co above bcc.", "In a wide-gap oxide of Ti, V, Nb, Ta, Mo or W, the gap in r²SCAN is typically 0 to 15% below the measured edge of absorption, by our tests."], "values": {"electronic_permittivity": 4.98, "refractive_index": 2.23, "principal_refractive_indices": [2.145, 2.273, 2.273], "birefringence": 0.127, "reflectance_below_the_gap": 0.145, "electronic_polarisability_Å3_per_formula_unit": 6.98, "electronic_permittivity_tensor": [[5.16, 0, 0], [0, 5.16, 0], [0, 0, 4.6]], "born_charges_e": [{"site": "Zn", "mean": 2.45, "tensor": [[2.55, 0.3, 0], [-0.3, 2.55, 0], [0, 0, 2.24]]}, {"site": "Ti", "mean": 5.59, "tensor": [[5.88, 0.67, 0], [-0.67, 5.88, 0], [0, 0, 5.0]]}, {"site": "O", "mean": -2.68, "tensor": [[-2.04, 0.34, 0.36], [0.34, -3.58, -1.21], [0.37, -1.12, -2.41]]}]}, "structure": {"cell": {"a": 5.084, "c": 13.745}, "sites": [["Zn", "6a", 0, 0, 0], ["Ti", "6a", 0, 0, 0.2206], ["O", "18b", 0.0431, 0.3434, 0.2833]], "relaxed_in": "r²SCAN", "starting_structure": "a calculated one from the Materials Project"}, "ground_state": {"method": "r²SCAN", "program": "dft", "energy_above_hull_meV_per_atom": 35, "magnetic_order": "none"}, "notes_on_the_results": {"notes": ["The remaining notes are on the crystal's structure and ground state.", "Another structure of this formula, one from the Materials Project in space group R-3, lies 26 meV per atom below the crystal."]}, "run_times": {"this_property": ["HSE06 single point (10 atoms, 3×3×3 k-mesh): 5 s on 16 vCPUs (AMD EPYC).", "HSE06 DFPT permittivity and Born charges with their ground state (10 atoms, 3×3×3 k-mesh, 4×4×4 k-mesh for the field's response in a reduced basis, 3×3×3 k-mesh for the exact exchange in that response): 4.1 min on 16 vCPUs (AMD EPYC).", "Together these used 67 vCPU-minutes."]}}